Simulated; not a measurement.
{"series": "A molecule breaks one of a surface atom's bonds (the etchant: CHF₃; the proton's relay: none; the atom's end groups: F₃; the atom's bonds to the solid: 1; the earlier steps: 2 × HF; the kind of bond: one to the solid)", "what_changes": "the surface and its site", "about": "These values are gathered from the members' own records, and the series may have further members that aren't given here. A pair of members is compared in the methods that have both. The methods disagree on it if two put it in opposite orders, each by more than any stated margin, and it's otherwise too close to tell if one is within that margin. Signs are counted likewise. A percentage is null where the mean size is within the margin. Agreement between methods doesn't show that they're right.", "quantities": [{"quantity": "the barrier from the lowest earlier minimum on the surface to the saddle, in eV", "methods_and_checks": [{"for": ["amorphous SiO₂ with 4.1 F per nm²; site 1; (*O)SiF₃; bond to *O (a back bond)", "amorphous SiO₂ with 4.1 OH per nm²; site 1; (*O)SiF₃; bond to *O (a back bond)", "α-cristobalite SiO₂(101) with 4.9 F per nm²; site 1; (*O)SiF₃; bond to *O (a back bond)", "α-cristobalite SiO₂(101) with 4.9 single silanols per nm²; site 1; (*O)SiF₃; bond to *O (a back bond)", "β-Si₃N₄(0001) with 6.0 NH₂ and 6.0 NH per nm²; site 1; (*N)SiF₃; bond to *N (a back bond)"], "about": "Plane-wave PAW DFT on slabs in VASP 6.6.1, with no zero-point terms. A learned potential proposed the structures, r²SCAN+rVV10 converged them, and any other method is a single point on those. Where 17 saddles from the same search were set against experiments, mostly for small molecules on silicon and metals, r²SCAN+rVV10's energy from the gas was off by 0.38 eV on average (70% of their mean size), and too low in 16. Against seven measured activation energies of eliminations from silanes, halodisilanes and germanes in the gas, r²SCAN+rVV10 with zero-point terms was off by 0.18 eV on average (8%), and missed our mark on the changes between like reactions (0.28 eV off, or about 100% of their mean size). On those molecules ωB97M-V (7%) and CCSD(T) (5%) met our marks. The highest step of one atom's removal didn't predict the measured activation energies of eight whole etches of Si and SiO₂, and missed our mark. Three of those, all by halogens or their atoms, had a stage for which no path to a stable product was found, and the other five were off by 0.8 eV on average (about 80%). These checks, and any counts of repeated searches, are from calculations in our DFT code, another code. The quickest 26 of 28 steps that were searched afresh in both codes had the same sort of outcome, though in one a search found only a part of the path. Their r²SCAN+rVV10 barriers and other energies differed by a mean 0.018 eV (under 2%), and by at most 0.05 eV but for two reaction energies (0.13 and 0.28 eV), whose searches probably found different products. The other 2 weren't compared. RPBE has no dispersion term, so can put a state that dispersion binds, as it does a large adsorbed molecule, far too high. The methods' agreement is therefore also counted without it. A value “on a cluster” is a hybrid's on the slab, corrected to the named method on a cluster that is cut from it, and so isn't independent of that hybrid's."}, {"for": ["amorphous Si₃N₄ with 4.3 F and 4.3 NH per nm²; site 1; (*N)SiF₃; bond to *N (a back bond)"], "about": "Plane-wave PAW DFT on slabs in VASP 6.6.1, with no zero-point terms. A learned potential proposed the structures, r²SCAN+rVV10 converged them, and any other method is a single point on those. Where 17 saddles from the same search were set against experiments, mostly for small molecules on silicon and metals, r²SCAN+rVV10's energy from the gas was off by 0.38 eV on average (70% of their mean size), and too low in 16. Against seven measured activation energies of eliminations from silanes, halodisilanes and germanes in the gas, r²SCAN+rVV10 with zero-point terms was off by 0.18 eV on average (8%), and missed our mark on the changes between like reactions (0.28 eV off, or about 100% of their mean size). On those molecules ωB97M-V (7%) and CCSD(T) (5%) met our marks. The highest step of one atom's removal didn't predict the measured activation energies of eight whole etches of Si and SiO₂, and missed our mark. Three of those, all by halogens or their atoms, had a stage for which no path to a stable product was found, and the other five were off by 0.8 eV on average (about 80%). These checks, and any counts of repeated searches, are from calculations in our DFT code, another code. The quickest 26 of 28 steps that were searched afresh in both codes had the same sort of outcome, though in one a search found only a part of the path. Their r²SCAN+rVV10 barriers and other energies differed by a mean 0.018 eV (under 2%), and by at most 0.05 eV but for two reaction energies (0.13 and 0.28 eV), whose searches probably found different products. The other 2 weren't compared. RPBE has no dispersion term, so can put a state that dispersion binds, as it does a large adsorbed molecule, far too high. The methods' agreement is therefore also counted without it."}], "members": [{"member": "amorphous SiO₂ with 4.1 F per nm²; site 1; (*O)SiF₃; bond to *O (a back bond)", "note": "Its own record lists a doubt.", "r²SCAN+rVV10": 2.92, "CCSD(T) on a cluster": 3.37, "HSE06-D3(BJ)": 3.33, "rev-vdW-DF2": 2.95, "RPBE": 3.69, "ωB97M-V on a cluster": 3.2}, {"member": "amorphous SiO₂ with 4.1 OH per nm²; site 1; (*O)SiF₃; bond to *O (a back bond)", "note": "Its own record lists a doubt. Its saddle is very loose, or another motion's.", "r²SCAN+rVV10": 2.05, "CCSD(T) on a cluster": 2.28, "HSE06-D3(BJ)": 2.22, "rev-vdW-DF2": 1.99, "RPBE": 2.25, "ωB97M-V on a cluster": 2.13}, {"member": "amorphous Si₃N₄ with 4.3 F and 4.3 NH per nm²; site 1; (*N)SiF₃; bond to *N (a back bond)", "note": "Its own record lists a doubt.", "r²SCAN+rVV10": 2.77, "HSE06-D3(BJ)": 3.04, "rev-vdW-DF2": 2.67, "RPBE": 3.02}, {"member": "α-cristobalite SiO₂(101) with 4.9 F per nm²; site 1; (*O)SiF₃; bond to *O (a back bond)", "r²SCAN+rVV10": 2.42, "CCSD(T) on a cluster": 2.85, "HSE06-D3(BJ)": 2.77, "rev-vdW-DF2": 2.42, "RPBE": 3.13, "ωB97M-V on a cluster": 2.69}, {"member": "α-cristobalite SiO₂(101) with 4.9 single silanols per nm²; site 1; (*O)SiF₃; bond to *O (a back bond)", "r²SCAN+rVV10": 2.47, "HSE06-D3(BJ)": 2.82, "rev-vdW-DF2": 2.51, "RPBE": 3.4, "ωB97M-V on a cluster": 2.61}, {"member": "β-Si₃N₄(0001) with 6.0 NH₂ and 6.0 NH per nm²; site 1; (*N)SiF₃; bond to *N (a back bond)", "note": "Its own record lists a doubt. Its path starts after some of the surface's atoms have changed their bonds, whose barrier wasn't calculated. It counts from a form of the surface 0.13 eV below the prepared one.", "r²SCAN+rVV10": 3.36, "HSE06-D3(BJ)": 3.86, "rev-vdW-DF2": 3.27, "RPBE": 3.87}], "agreement": {"margin": 0.03, "all methods but CCSD(T) on a cluster and RPBE and ωB97M-V on a cluster": {"on_each_member's_sign": {"agree": 6, "disagree": 0}, "on_each_pair's_order": {"agree": 15, "disagree": 0}}, "all methods": {"on_each_member's_sign": {"agree": 6, "disagree": 0}, "on_each_pair's_order": {"agree": 12, "disagree": 3}}, "HSE06-D3(BJ) against r²SCAN+rVV10": {"on_each_member's_sign": {"agree": 6, "disagree": 0}, "on_each_pair's_order": {"agree": 15, "disagree": 0}, "mean_difference": 0.342, "mean_absolute_difference_as_percent_of_the_mean_size": 12.8, "mean_absolute_difference_in_changes_between_members_as_percent_of_their_mean_size": 24.8}, "rev-vdW-DF2 against r²SCAN+rVV10": {"on_each_member's_sign": {"agree": 6, "disagree": 0}, "on_each_pair's_order": {"agree": 15, "disagree": 0}, "mean_difference": -0.03, "mean_absolute_difference_as_percent_of_the_mean_size": 2.0, "mean_absolute_difference_in_changes_between_members_as_percent_of_their_mean_size": 13.4}, "RPBE against r²SCAN+rVV10": {"on_each_member's_sign": {"agree": 6, "disagree": 0}, "on_each_pair's_order": {"agree": 13, "disagree": 2}, "mean_difference": 0.562, "mean_absolute_difference_as_percent_of_the_mean_size": 21.1, "mean_absolute_difference_in_changes_between_members_as_percent_of_their_mean_size": 64.8}, "ωB97M-V on a cluster against r²SCAN+rVV10": {"on_each_member's_sign": {"agree": 4, "disagree": 0}, "on_each_pair's_order": {"agree": 5, "disagree": 1}, "mean_difference": 0.193, "mean_absolute_difference_as_percent_of_the_mean_size": 7.8, "mean_absolute_difference_in_changes_between_members_as_percent_of_their_mean_size": 27.4}, "CCSD(T) on a cluster against r²SCAN+rVV10": {"on_each_member's_sign": {"agree": 3, "disagree": 0}, "on_each_pair's_order": {"agree": 3, "disagree": 0}, "mean_difference": 0.37, "mean_absolute_difference_as_percent_of_the_mean_size": 15.0, "mean_absolute_difference_in_changes_between_members_as_percent_of_their_mean_size": 25.3}}}, {"quantity": "the largest rise on the whole way from the reactants to the products, any desorption included, in eV", "methods_and_checks": [{"for": ["amorphous SiO₂ with 4.1 F per nm²; site 1; (*O)SiF₃; bond to *O (a back bond)", "amorphous SiO₂ with 4.1 OH per nm²; site 1; (*O)SiF₃; bond to *O (a back bond)", "α-cristobalite SiO₂(101) with 4.9 F per nm²; site 1; (*O)SiF₃; bond to *O (a back bond)", "α-cristobalite SiO₂(101) with 4.9 single silanols per nm²; site 1; (*O)SiF₃; bond to *O (a back bond)", "β-Si₃N₄(0001) with 6.0 NH₂ and 6.0 NH per nm²; site 1; (*N)SiF₃; bond to *N (a back bond)"], "about": "Plane-wave PAW DFT on slabs in VASP 6.6.1, with no zero-point terms. A learned potential proposed the structures, r²SCAN+rVV10 converged them, and any other method is a single point on those. Where 17 saddles from the same search were set against experiments, mostly for small molecules on silicon and metals, r²SCAN+rVV10's energy from the gas was off by 0.38 eV on average (70% of their mean size), and too low in 16. Against seven measured activation energies of eliminations from silanes, halodisilanes and germanes in the gas, r²SCAN+rVV10 with zero-point terms was off by 0.18 eV on average (8%), and missed our mark on the changes between like reactions (0.28 eV off, or about 100% of their mean size). On those molecules ωB97M-V (7%) and CCSD(T) (5%) met our marks. The highest step of one atom's removal didn't predict the measured activation energies of eight whole etches of Si and SiO₂, and missed our mark. Three of those, all by halogens or their atoms, had a stage for which no path to a stable product was found, and the other five were off by 0.8 eV on average (about 80%). These checks, and any counts of repeated searches, are from calculations in our DFT code, another code. The quickest 26 of 28 steps that were searched afresh in both codes had the same sort of outcome, though in one a search found only a part of the path. Their r²SCAN+rVV10 barriers and other energies differed by a mean 0.018 eV (under 2%), and by at most 0.05 eV but for two reaction energies (0.13 and 0.28 eV), whose searches probably found different products. The other 2 weren't compared. RPBE has no dispersion term, so can put a state that dispersion binds, as it does a large adsorbed molecule, far too high. The methods' agreement is therefore also counted without it. A value “on a cluster” is a hybrid's on the slab, corrected to the named method on a cluster that is cut from it, and so isn't independent of that hybrid's."}, {"for": ["amorphous Si₃N₄ with 4.3 F and 4.3 NH per nm²; site 1; (*N)SiF₃; bond to *N (a back bond)"], "about": "Plane-wave PAW DFT on slabs in VASP 6.6.1, with no zero-point terms. A learned potential proposed the structures, r²SCAN+rVV10 converged them, and any other method is a single point on those. Where 17 saddles from the same search were set against experiments, mostly for small molecules on silicon and metals, r²SCAN+rVV10's energy from the gas was off by 0.38 eV on average (70% of their mean size), and too low in 16. Against seven measured activation energies of eliminations from silanes, halodisilanes and germanes in the gas, r²SCAN+rVV10 with zero-point terms was off by 0.18 eV on average (8%), and missed our mark on the changes between like reactions (0.28 eV off, or about 100% of their mean size). On those molecules ωB97M-V (7%) and CCSD(T) (5%) met our marks. The highest step of one atom's removal didn't predict the measured activation energies of eight whole etches of Si and SiO₂, and missed our mark. Three of those, all by halogens or their atoms, had a stage for which no path to a stable product was found, and the other five were off by 0.8 eV on average (about 80%). These checks, and any counts of repeated searches, are from calculations in our DFT code, another code. The quickest 26 of 28 steps that were searched afresh in both codes had the same sort of outcome, though in one a search found only a part of the path. Their r²SCAN+rVV10 barriers and other energies differed by a mean 0.018 eV (under 2%), and by at most 0.05 eV but for two reaction energies (0.13 and 0.28 eV), whose searches probably found different products. The other 2 weren't compared. RPBE has no dispersion term, so can put a state that dispersion binds, as it does a large adsorbed molecule, far too high. The methods' agreement is therefore also counted without it."}], "members": [{"member": "amorphous SiO₂ with 4.1 F per nm²; site 1; (*O)SiF₃; bond to *O (a back bond)", "note": "Its own record lists a doubt.", "r²SCAN+rVV10": 2.92, "CCSD(T) on a cluster": 3.37, "HSE06-D3(BJ)": 3.33, "rev-vdW-DF2": 2.95, "RPBE": 3.83, "ωB97M-V on a cluster": 3.2}, {"member": "amorphous SiO₂ with 4.1 OH per nm²; site 1; (*O)SiF₃; bond to *O (a back bond)", "note": "Its own record lists a doubt. Its saddle is very loose, or another motion's.", "r²SCAN+rVV10": 2.05, "CCSD(T) on a cluster": 2.28, "HSE06-D3(BJ)": 2.22, "rev-vdW-DF2": 1.99, "RPBE": 2.52, "ωB97M-V on a cluster": 2.13}, {"member": "amorphous Si₃N₄ with 4.3 F and 4.3 NH per nm²; site 1; (*N)SiF₃; bond to *N (a back bond)", "note": "Its own record lists a doubt.", "r²SCAN+rVV10": 2.77, "HSE06-D3(BJ)": 3.04, "rev-vdW-DF2": 2.67, "RPBE": 3.13}, {"member": "α-cristobalite SiO₂(101) with 4.9 F per nm²; site 1; (*O)SiF₃; bond to *O (a back bond)", "r²SCAN+rVV10": 2.42, "CCSD(T) on a cluster": 2.85, "HSE06-D3(BJ)": 2.77, "rev-vdW-DF2": 2.42, "RPBE": 3.28, "ωB97M-V on a cluster": 2.69}, {"member": "α-cristobalite SiO₂(101) with 4.9 single silanols per nm²; site 1; (*O)SiF₃; bond to *O (a back bond)", "r²SCAN+rVV10": 2.47, "HSE06-D3(BJ)": 2.82, "rev-vdW-DF2": 2.51, "RPBE": 3.45, "ωB97M-V on a cluster": 2.61}, {"member": "β-Si₃N₄(0001) with 6.0 NH₂ and 6.0 NH per nm²; site 1; (*N)SiF₃; bond to *N (a back bond)", "note": "Its own record lists a doubt. Its path starts after some of the surface's atoms have changed their bonds, whose barrier wasn't calculated. It counts from a form of the surface 0.13 eV below the prepared one.", "r²SCAN+rVV10": 3.36, "HSE06-D3(BJ)": 3.86, "rev-vdW-DF2": 3.27, "RPBE": 3.92}], "agreement": {"margin": 0.03, "all methods but CCSD(T) on a cluster and RPBE and ωB97M-V on a cluster": {"on_each_member's_sign": {"agree": 6, "disagree": 0}, "on_each_pair's_order": {"agree": 15, "disagree": 0}}, "all methods": {"on_each_member's_sign": {"agree": 6, "disagree": 0}, "on_each_pair's_order": {"agree": 12, "disagree": 3}}, "HSE06-D3(BJ) against r²SCAN+rVV10": {"on_each_member's_sign": {"agree": 6, "disagree": 0}, "on_each_pair's_order": {"agree": 15, "disagree": 0}, "mean_difference": 0.342, "mean_absolute_difference_as_percent_of_the_mean_size": 12.8, "mean_absolute_difference_in_changes_between_members_as_percent_of_their_mean_size": 24.8}, "rev-vdW-DF2 against r²SCAN+rVV10": {"on_each_member's_sign": {"agree": 6, "disagree": 0}, "on_each_pair's_order": {"agree": 15, "disagree": 0}, "mean_difference": -0.03, "mean_absolute_difference_as_percent_of_the_mean_size": 2.0, "mean_absolute_difference_in_changes_between_members_as_percent_of_their_mean_size": 13.4}, "RPBE against r²SCAN+rVV10": {"on_each_member's_sign": {"agree": 6, "disagree": 0}, "on_each_pair's_order": {"agree": 13, "disagree": 2}, "mean_difference": 0.69, "mean_absolute_difference_as_percent_of_the_mean_size": 25.9, "mean_absolute_difference_in_changes_between_members_as_percent_of_their_mean_size": 56.5}, "ωB97M-V on a cluster against r²SCAN+rVV10": {"on_each_member's_sign": {"agree": 4, "disagree": 0}, "on_each_pair's_order": {"agree": 5, "disagree": 1}, "mean_difference": 0.193, "mean_absolute_difference_as_percent_of_the_mean_size": 7.8, "mean_absolute_difference_in_changes_between_members_as_percent_of_their_mean_size": 27.4}, "CCSD(T) on a cluster against r²SCAN+rVV10": {"on_each_member's_sign": {"agree": 3, "disagree": 0}, "on_each_pair's_order": {"agree": 3, "disagree": 0}, "mean_difference": 0.37, "mean_absolute_difference_as_percent_of_the_mean_size": 15.0, "mean_absolute_difference_in_changes_between_members_as_percent_of_their_mean_size": 25.3}}}, {"quantity": "the saddle's energy from the gas, in eV", "methods_and_checks": [{"for": ["amorphous SiO₂ with 4.1 F per nm²; site 1; (*O)SiF₃; bond to *O (a back bond)", "amorphous SiO₂ with 4.1 OH per nm²; site 1; (*O)SiF₃; bond to *O (a back bond)", "α-cristobalite SiO₂(101) with 4.9 F per nm²; site 1; (*O)SiF₃; bond to *O (a back bond)", "α-cristobalite SiO₂(101) with 4.9 single silanols per nm²; site 1; (*O)SiF₃; bond to *O (a back bond)", "β-Si₃N₄(0001) with 6.0 NH₂ and 6.0 NH per nm²; site 1; (*N)SiF₃; bond to *N (a back bond)"], "about": "Plane-wave PAW DFT on slabs in VASP 6.6.1, with no zero-point terms. A learned potential proposed the structures, r²SCAN+rVV10 converged them, and any other method is a single point on those. Where 17 saddles from the same search were set against experiments, mostly for small molecules on silicon and metals, r²SCAN+rVV10's energy from the gas was off by 0.38 eV on average (70% of their mean size), and too low in 16. Against seven measured activation energies of eliminations from silanes, halodisilanes and germanes in the gas, r²SCAN+rVV10 with zero-point terms was off by 0.18 eV on average (8%), and missed our mark on the changes between like reactions (0.28 eV off, or about 100% of their mean size). On those molecules ωB97M-V (7%) and CCSD(T) (5%) met our marks. The highest step of one atom's removal didn't predict the measured activation energies of eight whole etches of Si and SiO₂, and missed our mark. Three of those, all by halogens or their atoms, had a stage for which no path to a stable product was found, and the other five were off by 0.8 eV on average (about 80%). These checks, and any counts of repeated searches, are from calculations in our DFT code, another code. The quickest 26 of 28 steps that were searched afresh in both codes had the same sort of outcome, though in one a search found only a part of the path. Their r²SCAN+rVV10 barriers and other energies differed by a mean 0.018 eV (under 2%), and by at most 0.05 eV but for two reaction energies (0.13 and 0.28 eV), whose searches probably found different products. The other 2 weren't compared. RPBE has no dispersion term, so can put a state that dispersion binds, as it does a large adsorbed molecule, far too high. The methods' agreement is therefore also counted without it. A value “on a cluster” is a hybrid's on the slab, corrected to the named method on a cluster that is cut from it, and so isn't independent of that hybrid's."}, {"for": ["amorphous Si₃N₄ with 4.3 F and 4.3 NH per nm²; site 1; (*N)SiF₃; bond to *N (a back bond)"], "about": "Plane-wave PAW DFT on slabs in VASP 6.6.1, with no zero-point terms. A learned potential proposed the structures, r²SCAN+rVV10 converged them, and any other method is a single point on those. Where 17 saddles from the same search were set against experiments, mostly for small molecules on silicon and metals, r²SCAN+rVV10's energy from the gas was off by 0.38 eV on average (70% of their mean size), and too low in 16. Against seven measured activation energies of eliminations from silanes, halodisilanes and germanes in the gas, r²SCAN+rVV10 with zero-point terms was off by 0.18 eV on average (8%), and missed our mark on the changes between like reactions (0.28 eV off, or about 100% of their mean size). On those molecules ωB97M-V (7%) and CCSD(T) (5%) met our marks. The highest step of one atom's removal didn't predict the measured activation energies of eight whole etches of Si and SiO₂, and missed our mark. Three of those, all by halogens or their atoms, had a stage for which no path to a stable product was found, and the other five were off by 0.8 eV on average (about 80%). These checks, and any counts of repeated searches, are from calculations in our DFT code, another code. The quickest 26 of 28 steps that were searched afresh in both codes had the same sort of outcome, though in one a search found only a part of the path. Their r²SCAN+rVV10 barriers and other energies differed by a mean 0.018 eV (under 2%), and by at most 0.05 eV but for two reaction energies (0.13 and 0.28 eV), whose searches probably found different products. The other 2 weren't compared. RPBE has no dispersion term, so can put a state that dispersion binds, as it does a large adsorbed molecule, far too high. The methods' agreement is therefore also counted without it."}], "members": [{"member": "amorphous SiO₂ with 4.1 F per nm²; site 1; (*O)SiF₃; bond to *O (a back bond)", "note": "Its own record lists a doubt.", "r²SCAN+rVV10": 2.57, "CCSD(T) on a cluster": 3.12, "HSE06-D3(BJ)": 3.08, "rev-vdW-DF2": 2.68, "RPBE": 3.83, "ωB97M-V on a cluster": 2.95}, {"member": "amorphous SiO₂ with 4.1 OH per nm²; site 1; (*O)SiF₃; bond to *O (a back bond)", "note": "Its own record lists a doubt. Its saddle is very loose, or another motion's.", "r²SCAN+rVV10": 1.68, "CCSD(T) on a cluster": 2.03, "HSE06-D3(BJ)": 1.98, "rev-vdW-DF2": 1.73, "RPBE": 2.52, "ωB97M-V on a cluster": 1.86}, {"member": "amorphous Si₃N₄ with 4.3 F and 4.3 NH per nm²; site 1; (*N)SiF₃; bond to *N (a back bond)", "note": "Its own record lists a doubt.", "r²SCAN+rVV10": 2.34, "HSE06-D3(BJ)": 2.71, "rev-vdW-DF2": 2.3, "RPBE": 3.13}, {"member": "α-cristobalite SiO₂(101) with 4.9 F per nm²; site 1; (*O)SiF₃; bond to *O (a back bond)", "r²SCAN+rVV10": 2.19, "CCSD(T) on a cluster": 2.7, "HSE06-D3(BJ)": 2.62, "rev-vdW-DF2": 2.26, "RPBE": 3.28, "ωB97M-V on a cluster": 2.53}, {"member": "α-cristobalite SiO₂(101) with 4.9 single silanols per nm²; site 1; (*O)SiF₃; bond to *O (a back bond)", "r²SCAN+rVV10": 2.09, "HSE06-D3(BJ)": 2.52, "rev-vdW-DF2": 2.19, "RPBE": 3.45, "ωB97M-V on a cluster": 2.33}, {"member": "β-Si₃N₄(0001) with 6.0 NH₂ and 6.0 NH per nm²; site 1; (*N)SiF₃; bond to *N (a back bond)", "note": "Its own record lists a doubt. Its path starts after some of the surface's atoms have changed their bonds, whose barrier wasn't calculated. It counts from a form of the surface 0.13 eV below the prepared one.", "r²SCAN+rVV10": 2.93, "HSE06-D3(BJ)": 3.51, "rev-vdW-DF2": 2.9, "RPBE": 3.92, "ωB97M-V on a cluster": 3.45}], "agreement": {"margin": 0.03, "all methods but CCSD(T) on a cluster and RPBE and ωB97M-V on a cluster": {"on_each_member's_sign": {"agree": 6, "disagree": 0}, "on_each_pair's_order": {"agree": 15, "disagree": 0}}, "all methods": {"on_each_member's_sign": {"agree": 6, "disagree": 0}, "on_each_pair's_order": {"agree": 12, "disagree": 3}}, "HSE06-D3(BJ) against r²SCAN+rVV10": {"on_each_member's_sign": {"agree": 6, "disagree": 0}, "on_each_pair's_order": {"agree": 15, "disagree": 0}, "mean_difference": 0.437, "mean_absolute_difference_as_percent_of_the_mean_size": 19.0, "mean_absolute_difference_in_changes_between_members_as_percent_of_their_mean_size": 23.2}, "rev-vdW-DF2 against r²SCAN+rVV10": {"on_each_member's_sign": {"agree": 6, "disagree": 0}, "on_each_pair's_order": {"agree": 15, "disagree": 0}, "mean_difference": 0.0433, "mean_absolute_difference_as_percent_of_the_mean_size": 2.9, "mean_absolute_difference_in_changes_between_members_as_percent_of_their_mean_size": 14.8}, "RPBE against r²SCAN+rVV10": {"on_each_member's_sign": {"agree": 6, "disagree": 0}, "on_each_pair's_order": {"agree": 12, "disagree": 3}, "mean_difference": 1.05, "mean_absolute_difference_as_percent_of_the_mean_size": 45.9, "mean_absolute_difference_in_changes_between_members_as_percent_of_their_mean_size": 53.7}, "ωB97M-V on a cluster against r²SCAN+rVV10": {"on_each_member's_sign": {"agree": 5, "disagree": 0}, "on_each_pair's_order": {"agree": 10, "disagree": 0}, "mean_difference": 0.332, "mean_absolute_difference_as_percent_of_the_mean_size": 14.5, "mean_absolute_difference_in_changes_between_members_as_percent_of_their_mean_size": 27.5}, "CCSD(T) on a cluster against r²SCAN+rVV10": {"on_each_member's_sign": {"agree": 3, "disagree": 0}, "on_each_pair's_order": {"agree": 3, "disagree": 0}, "mean_difference": 0.47, "mean_absolute_difference_as_percent_of_the_mean_size": 21.9, "mean_absolute_difference_in_changes_between_members_as_percent_of_their_mean_size": 22.5}}}, {"quantity": "the adsorption energy, in eV", "methods_and_checks": [{"for": ["amorphous SiO₂ with 4.1 F per nm²; site 1; (*O)SiF₃; bond to *O (a back bond)", "amorphous SiO₂ with 4.1 OH per nm²; site 1; (*O)SiF₃; bond to *O (a back bond)", "α-cristobalite SiO₂(101) with 4.9 F per nm²; site 1; (*O)SiF₃; bond to *O (a back bond)", "α-cristobalite SiO₂(101) with 4.9 single silanols per nm²; site 1; (*O)SiF₃; bond to *O (a back bond)", "β-Si₃N₄(0001) with 6.0 NH₂ and 6.0 NH per nm²; site 1; (*N)SiF₃; bond to *N (a back bond)"], "about": "Plane-wave PAW DFT on slabs in VASP 6.6.1, with no zero-point terms. A learned potential proposed the structures, r²SCAN+rVV10 converged them, and any other method is a single point on those. Where 17 saddles from the same search were set against experiments, mostly for small molecules on silicon and metals, r²SCAN+rVV10's energy from the gas was off by 0.38 eV on average (70% of their mean size), and too low in 16. Against seven measured activation energies of eliminations from silanes, halodisilanes and germanes in the gas, r²SCAN+rVV10 with zero-point terms was off by 0.18 eV on average (8%), and missed our mark on the changes between like reactions (0.28 eV off, or about 100% of their mean size). On those molecules ωB97M-V (7%) and CCSD(T) (5%) met our marks. The highest step of one atom's removal didn't predict the measured activation energies of eight whole etches of Si and SiO₂, and missed our mark. Three of those, all by halogens or their atoms, had a stage for which no path to a stable product was found, and the other five were off by 0.8 eV on average (about 80%). These checks, and any counts of repeated searches, are from calculations in our DFT code, another code. The quickest 26 of 28 steps that were searched afresh in both codes had the same sort of outcome, though in one a search found only a part of the path. Their r²SCAN+rVV10 barriers and other energies differed by a mean 0.018 eV (under 2%), and by at most 0.05 eV but for two reaction energies (0.13 and 0.28 eV), whose searches probably found different products. The other 2 weren't compared. RPBE has no dispersion term, so can put a state that dispersion binds, as it does a large adsorbed molecule, far too high. The methods' agreement is therefore also counted without it. A value “on a cluster” is a hybrid's on the slab, corrected to the named method on a cluster that is cut from it, and so isn't independent of that hybrid's."}, {"for": ["amorphous Si₃N₄ with 4.3 F and 4.3 NH per nm²; site 1; (*N)SiF₃; bond to *N (a back bond)"], "about": "Plane-wave PAW DFT on slabs in VASP 6.6.1, with no zero-point terms. A learned potential proposed the structures, r²SCAN+rVV10 converged them, and any other method is a single point on those. Where 17 saddles from the same search were set against experiments, mostly for small molecules on silicon and metals, r²SCAN+rVV10's energy from the gas was off by 0.38 eV on average (70% of their mean size), and too low in 16. Against seven measured activation energies of eliminations from silanes, halodisilanes and germanes in the gas, r²SCAN+rVV10 with zero-point terms was off by 0.18 eV on average (8%), and missed our mark on the changes between like reactions (0.28 eV off, or about 100% of their mean size). On those molecules ωB97M-V (7%) and CCSD(T) (5%) met our marks. The highest step of one atom's removal didn't predict the measured activation energies of eight whole etches of Si and SiO₂, and missed our mark. Three of those, all by halogens or their atoms, had a stage for which no path to a stable product was found, and the other five were off by 0.8 eV on average (about 80%). These checks, and any counts of repeated searches, are from calculations in our DFT code, another code. The quickest 26 of 28 steps that were searched afresh in both codes had the same sort of outcome, though in one a search found only a part of the path. Their r²SCAN+rVV10 barriers and other energies differed by a mean 0.018 eV (under 2%), and by at most 0.05 eV but for two reaction energies (0.13 and 0.28 eV), whose searches probably found different products. The other 2 weren't compared. RPBE has no dispersion term, so can put a state that dispersion binds, as it does a large adsorbed molecule, far too high. The methods' agreement is therefore also counted without it."}], "members": [{"member": "amorphous SiO₂ with 4.1 F per nm²; site 1; (*O)SiF₃; bond to *O (a back bond)", "note": "Its own record lists a doubt.", "r²SCAN+rVV10": -0.34, "CCSD(T) on a cluster": -0.25, "HSE06-D3(BJ)": -0.25, "rev-vdW-DF2": -0.27, "RPBE": 0.14, "ωB97M-V on a cluster": -0.25}, {"member": "amorphous SiO₂ with 4.1 OH per nm²; site 1; (*O)SiF₃; bond to *O (a back bond)", "note": "Its own record lists a doubt.", "r²SCAN+rVV10": -0.37, "CCSD(T) on a cluster": -0.25, "HSE06-D3(BJ)": -0.23, "rev-vdW-DF2": -0.26, "RPBE": 0.27, "ωB97M-V on a cluster": -0.27}, {"member": "amorphous Si₃N₄ with 4.3 F and 4.3 NH per nm²; site 1; (*N)SiF₃; bond to *N (a back bond)", "note": "Its own record lists a doubt.", "r²SCAN+rVV10": -0.43, "HSE06-D3(BJ)": -0.34, "rev-vdW-DF2": -0.37, "RPBE": 0.11}, {"member": "α-cristobalite SiO₂(101) with 4.9 F per nm²; site 1; (*O)SiF₃; bond to *O (a back bond)", "r²SCAN+rVV10": -0.22, "CCSD(T) on a cluster": -0.16, "HSE06-D3(BJ)": -0.15, "rev-vdW-DF2": -0.16, "RPBE": 0.15, "ωB97M-V on a cluster": -0.17}, {"member": "α-cristobalite SiO₂(101) with 4.9 single silanols per nm²; site 1; (*O)SiF₃; bond to *O (a back bond)", "r²SCAN+rVV10": -0.39, "HSE06-D3(BJ)": -0.3, "rev-vdW-DF2": -0.32, "RPBE": 0.05, "ωB97M-V on a cluster": -0.28}, {"member": "β-Si₃N₄(0001) with 6.0 NH₂ and 6.0 NH per nm²; site 1; (*N)SiF₃; bond to *N (a back bond)", "note": "Its own record lists a doubt. Its path starts after some of the surface's atoms have changed their bonds, whose barrier wasn't calculated. It counts from a form of the surface 0.13 eV below the prepared one.", "r²SCAN+rVV10": -0.43, "HSE06-D3(BJ)": -0.35, "rev-vdW-DF2": -0.36, "RPBE": 0.04}], "agreement": {"margin": 0.03, "all methods but CCSD(T) on a cluster and RPBE and ωB97M-V on a cluster": {"on_each_member's_sign": {"agree": 6, "disagree": 0}, "on_each_pair's_order": {"agree": 12, "disagree": 0, "too_close_to_tell": 3}}, "all methods": {"on_each_member's_sign": {"agree": 0, "disagree": 6}, "on_each_pair's_order": {"agree": 6, "disagree": 2, "too_close_to_tell": 7}}, "HSE06-D3(BJ) against r²SCAN+rVV10": {"on_each_member's_sign": {"agree": 6, "disagree": 0}, "on_each_pair's_order": {"agree": 12, "disagree": 0, "too_close_to_tell": 3}, "mean_difference": 0.0933, "mean_absolute_difference_as_percent_of_the_mean_size": 25.7, "mean_absolute_difference_in_changes_between_members_as_percent_of_their_mean_size": 28.4}, "rev-vdW-DF2 against r²SCAN+rVV10": {"on_each_member's_sign": {"agree": 6, "disagree": 0}, "on_each_pair's_order": {"agree": 12, "disagree": 0, "too_close_to_tell": 3}, "mean_difference": 0.0733, "mean_absolute_difference_as_percent_of_the_mean_size": 20.2, "mean_absolute_difference_in_changes_between_members_as_percent_of_their_mean_size": 20.9}, "RPBE against r²SCAN+rVV10": {"on_each_member's_sign": {"agree": 0, "disagree": 6}, "on_each_pair's_order": {"agree": 7, "disagree": 2, "too_close_to_tell": 6}, "mean_difference": 0.49, "mean_absolute_difference_as_percent_of_the_mean_size": 134.9, "mean_absolute_difference_in_changes_between_members_as_percent_of_their_mean_size": 123.9}, "ωB97M-V on a cluster against r²SCAN+rVV10": {"on_each_member's_sign": {"agree": 4, "disagree": 0}, "on_each_pair's_order": {"agree": 3, "disagree": 0, "too_close_to_tell": 3}, "mean_difference": 0.0875, "mean_absolute_difference_as_percent_of_the_mean_size": 26.5, "mean_absolute_difference_in_changes_between_members_as_percent_of_their_mean_size": 35.2}, "CCSD(T) on a cluster against r²SCAN+rVV10": {"on_each_member's_sign": {"agree": 3, "disagree": 0}, "on_each_pair's_order": {"agree": 2, "disagree": 0, "too_close_to_tell": 1}, "mean_difference": 0.09, "mean_absolute_difference_as_percent_of_the_mean_size": 29.0, "mean_absolute_difference_in_changes_between_members_as_percent_of_their_mean_size": 40.0}}}, {"quantity": "the reaction energy, in eV", "methods_and_checks": [{"for": ["amorphous SiO₂ with 4.1 F per nm²; site 1; (*O)SiF₃; bond to *O (a back bond)", "amorphous SiO₂ with 4.1 OH per nm²; site 1; (*O)SiF₃; bond to *O (a back bond)", "α-cristobalite SiO₂(101) with 4.9 F per nm²; site 1; (*O)SiF₃; bond to *O (a back bond)", "α-cristobalite SiO₂(101) with 4.9 single silanols per nm²; site 1; (*O)SiF₃; bond to *O (a back bond)", "β-Si₃N₄(0001) with 6.0 NH₂ and 6.0 NH per nm²; site 1; (*N)SiF₃; bond to *N (a back bond)"], "about": "Plane-wave PAW DFT on slabs in VASP 6.6.1, with no zero-point terms. A learned potential proposed the structures, r²SCAN+rVV10 converged them, and any other method is a single point on those. Where 17 saddles from the same search were set against experiments, mostly for small molecules on silicon and metals, r²SCAN+rVV10's energy from the gas was off by 0.38 eV on average (70% of their mean size), and too low in 16. Against seven measured activation energies of eliminations from silanes, halodisilanes and germanes in the gas, r²SCAN+rVV10 with zero-point terms was off by 0.18 eV on average (8%), and missed our mark on the changes between like reactions (0.28 eV off, or about 100% of their mean size). On those molecules ωB97M-V (7%) and CCSD(T) (5%) met our marks. The highest step of one atom's removal didn't predict the measured activation energies of eight whole etches of Si and SiO₂, and missed our mark. Three of those, all by halogens or their atoms, had a stage for which no path to a stable product was found, and the other five were off by 0.8 eV on average (about 80%). These checks, and any counts of repeated searches, are from calculations in our DFT code, another code. The quickest 26 of 28 steps that were searched afresh in both codes had the same sort of outcome, though in one a search found only a part of the path. Their r²SCAN+rVV10 barriers and other energies differed by a mean 0.018 eV (under 2%), and by at most 0.05 eV but for two reaction energies (0.13 and 0.28 eV), whose searches probably found different products. The other 2 weren't compared. RPBE has no dispersion term, so can put a state that dispersion binds, as it does a large adsorbed molecule, far too high. The methods' agreement is therefore also counted without it. A value “on a cluster” is a hybrid's on the slab, corrected to the named method on a cluster that is cut from it, and so isn't independent of that hybrid's."}, {"for": ["amorphous Si₃N₄ with 4.3 F and 4.3 NH per nm²; site 1; (*N)SiF₃; bond to *N (a back bond)"], "about": "Plane-wave PAW DFT on slabs in VASP 6.6.1, with no zero-point terms. A learned potential proposed the structures, r²SCAN+rVV10 converged them, and any other method is a single point on those. Where 17 saddles from the same search were set against experiments, mostly for small molecules on silicon and metals, r²SCAN+rVV10's energy from the gas was off by 0.38 eV on average (70% of their mean size), and too low in 16. Against seven measured activation energies of eliminations from silanes, halodisilanes and germanes in the gas, r²SCAN+rVV10 with zero-point terms was off by 0.18 eV on average (8%), and missed our mark on the changes between like reactions (0.28 eV off, or about 100% of their mean size). On those molecules ωB97M-V (7%) and CCSD(T) (5%) met our marks. The highest step of one atom's removal didn't predict the measured activation energies of eight whole etches of Si and SiO₂, and missed our mark. Three of those, all by halogens or their atoms, had a stage for which no path to a stable product was found, and the other five were off by 0.8 eV on average (about 80%). These checks, and any counts of repeated searches, are from calculations in our DFT code, another code. The quickest 26 of 28 steps that were searched afresh in both codes had the same sort of outcome, though in one a search found only a part of the path. Their r²SCAN+rVV10 barriers and other energies differed by a mean 0.018 eV (under 2%), and by at most 0.05 eV but for two reaction energies (0.13 and 0.28 eV), whose searches probably found different products. The other 2 weren't compared. RPBE has no dispersion term, so can put a state that dispersion binds, as it does a large adsorbed molecule, far too high. The methods' agreement is therefore also counted without it."}], "members": [{"member": "amorphous SiO₂ with 4.1 F per nm²; site 1; (*O)SiF₃; bond to *O (a back bond)", "note": "Its own record lists a doubt. It's to the lowest product found. The path's own is +0.05 eV in r²SCAN+rVV10.", "r²SCAN+rVV10": -0.13, "HSE06-D3(BJ)": 0.03, "rev-vdW-DF2": -0.16, "RPBE": -0.17}, {"member": "amorphous SiO₂ with 4.1 OH per nm²; site 1; (*O)SiF₃; bond to *O (a back bond)", "note": "Its own record lists a doubt. It's to the lowest product found. The path's own is +0.21 eV in r²SCAN+rVV10.", "r²SCAN+rVV10": -0.1, "HSE06-D3(BJ)": -0.04, "rev-vdW-DF2": -0.14, "RPBE": -0.2}, {"member": "amorphous Si₃N₄ with 4.3 F and 4.3 NH per nm²; site 1; (*N)SiF₃; bond to *N (a back bond)", "note": "Its own record lists a doubt.", "r²SCAN+rVV10": -0.59, "HSE06-D3(BJ)": -0.44, "rev-vdW-DF2": -0.62, "RPBE": -0.68}, {"member": "α-cristobalite SiO₂(101) with 4.9 F per nm²; site 1; (*O)SiF₃; bond to *O (a back bond)", "r²SCAN+rVV10": -0.05, "CCSD(T) on a cluster": 0.0, "HSE06-D3(BJ)": 0.05, "rev-vdW-DF2": -0.07, "RPBE": -0.13, "ωB97M-V on a cluster": 0.03}, {"member": "α-cristobalite SiO₂(101) with 4.9 single silanols per nm²; site 1; (*O)SiF₃; bond to *O (a back bond)", "note": "It's to the lowest product found. The path's own is -0.03 eV in r²SCAN+rVV10.", "r²SCAN+rVV10": -0.09, "HSE06-D3(BJ)": 0.01, "rev-vdW-DF2": -0.12, "RPBE": -0.18}, {"member": "β-Si₃N₄(0001) with 6.0 NH₂ and 6.0 NH per nm²; site 1; (*N)SiF₃; bond to *N (a back bond)", "note": "Its own record lists a doubt. Its path starts after some of the surface's atoms have changed their bonds, whose barrier wasn't calculated. It counts from a form of the surface 0.13 eV below the prepared one. It's to the lowest product found. The path's own is -0.28 eV in r²SCAN+rVV10.", "r²SCAN+rVV10": -0.48, "HSE06-D3(BJ)": -0.3, "rev-vdW-DF2": -0.48, "RPBE": -0.54}], "agreement": {"margin": 0.03, "all methods but RPBE and CCSD(T) on a cluster and ωB97M-V on a cluster": {"on_each_member's_sign": {"agree": 3, "disagree": 1, "too_close_to_tell": 2}, "on_each_pair's_order": {"agree": 11, "disagree": 0, "too_close_to_tell": 4}}, "all methods": {"on_each_member's_sign": {"agree": 3, "disagree": 1, "too_close_to_tell": 2}, "on_each_pair's_order": {"agree": 11, "disagree": 0, "too_close_to_tell": 4}}, "HSE06-D3(BJ) against r²SCAN+rVV10": {"on_each_member's_sign": {"agree": 3, "disagree": 1, "too_close_to_tell": 2}, "on_each_pair's_order": {"agree": 11, "disagree": 0, "too_close_to_tell": 4}, "mean_difference": 0.125, "mean_absolute_difference_as_percent_of_the_mean_size": 52.1, "mean_absolute_difference_in_changes_between_members_as_percent_of_their_mean_size": 21.3}, "rev-vdW-DF2 against r²SCAN+rVV10": {"on_each_member's_sign": {"agree": 6, "disagree": 0}, "on_each_pair's_order": {"agree": 13, "disagree": 0, "too_close_to_tell": 2}, "mean_difference": -0.025, "mean_absolute_difference_as_percent_of_the_mean_size": 10.4, "mean_absolute_difference_in_changes_between_members_as_percent_of_their_mean_size": 5.9}, "RPBE against r²SCAN+rVV10": {"on_each_member's_sign": {"agree": 6, "disagree": 0}, "on_each_pair's_order": {"agree": 12, "disagree": 0, "too_close_to_tell": 3}, "mean_difference": -0.0767, "mean_absolute_difference_as_percent_of_the_mean_size": 31.9, "mean_absolute_difference_in_changes_between_members_as_percent_of_their_mean_size": 10.3}}}]}